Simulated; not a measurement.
{"material": "amorphous SiO₂/largely crystalline HfO₂ with an oxide layer of 50% Be and 50% Nb, at 10.9×10¹⁴ cations/cm²", "family": "thinner and thicker dipole layers between amorphous silica and largely crystalline hafnia", "design": {"dopant": "Nb", "codopant": "Be", "share": 50, "cations": 12}, "added_cations_1e14_per_cm2": {"Be": 5.44, "Nb": 5.44}, "method": "Learned potentials made this structure. NEP89 quenched the two films, and PET-MAD relaxed them, and then, with every mass set to 25 u, melted the middle of the stack at 5000 K, held it at 3200 K for 4.5 ps, cooled it to 1400 K in 9 ps and then to 100 K, and relaxed it. r²SCAN at 500 eV (PAW, Γ point, dipole correction) then relaxed it for up to 12 steps, towards 0.12 eV/Å. Atoms tagged 0 stayed where the potentials put them, and those tagged 2 moved as one body. The undoped stacks' and crystalline oxides' values were calculated beforehand in the DFT code, with the same PAW files. A threshold shift is the vacuum step of a blank, which is the same stack with a layer of HfO₂, less this stack's. The blank's layer has as many cations as this one. What HSE06 adds to the blank is taken from a blank with eight. No cell was tested for whether bonds still join the silica to the hafnia.", "check_against_measurements": "At this dose the method failed its check. With La, Al and Y, mean shifts from the blank were 0.37 V off, where predicting no shift gives 0.29, though the three came out in the measured order. From the stack with no layer, which wasn't the check's zero, they were 0.20 V off. The measured values were interpolated or scaled from other doses, and the other elements and quantities are unchecked at this one. No measured shift was compared for Be. No measured shift was compared for Nb.", "limits": "There is no silicon channel, gate metal or fixed charge, and the layer was put at the interface by hand. The potentials have no explicit long-range electrostatics. PET-MAD's energies favour large dipoles more than r²SCAN's do, so it probably exaggerates differences between layers. The slab's free faces can set its gap. The melt's height is fixed by an assumed volume for each oxide, which the added thickness mostly repeats.", "note": "This is one small glass. Its step scatters from glass to glass by 0.6 to 1.2 V, depending on the layer, so only the mean of many is a prediction. A state's shares are as the DFT code divides it among the atoms, and another division would give other shares.", "zero_of_the_shifts": "The blank only adds HfO₂ to HfO₂, which should shift nothing, yet its vacuum step lies 0.41 ± 0.05 V from that of the stack with no layer, for an unknown cause. So the zero of these shifts is unsure by about that much, and those from the blank were mostly more negative than the measured ones. This layer's mean shift is negative from the blank and positive from the stack with no layer, so the calculation doesn't show which way it moves a threshold.", "threshold_shift_of_all_cells_V": {"mean": -0.128, "standard_error": 0.07, "cells": 126, "mean_from_the_stack_with_no_layer": 0.292}, "r2SCAN": {"vacuum_step_hafnia_less_silica_eV": -2.45, "slab_gap_eV": 3.511, "highest_filled_state_shares": {"O": 0.95, "Si": 0.03, "Hf": 0.0, "Nb": 0.01, "Be": 0.01}, "lowest_empty_state_shares": {"O": 0.31, "Si": 0.0, "Hf": 0.04, "Nb": 0.63, "Be": 0.01}, "threshold_shift_V": 0.595, "largest_force_left_eV_per_angstrom": 0.1, "dopants": {"Be": {"effective_coordination_number": 3.55, "oxygen_bond_angstrom": 1.61, "share_of_its_oxygens_on_Si": 0.28, "share_of_its_oxygens_on_Hf": 0.11}, "Nb": {"effective_coordination_number": 4.22, "oxygen_bond_angstrom": 1.887, "share_of_its_oxygens_on_Si": 0.13, "share_of_its_oxygens_on_Hf": 0.26}}, "Si_O_Si_bridges": 45, "oxygens_on_one_Si": 6, "O_O_bonds": 0}, "structure_from_the_learned_potentials": {"cell_angstrom": [10.5, 10.5, 30.0], "elements": "O O Si O O Si O Si Si O O O Si O O O O O O O O O O Si O O O O O Si Si O Si Si O O O O Si O O O O Si Si O Si Si Si O O Si Si O Si O O O Si O O O Si O Si O O Si O O O Si O O Hf O O O Hf O Hf O O O O O O Hf O O Hf O O O O O Hf O Hf O Hf O Hf O Hf Hf O Hf Hf Hf O Hf O O Hf O O Hf O Hf O Hf O O O O O O O O Hf Hf O Hf O O O O Hf O Hf O O O O Nb Nb O Nb Nb O O O O Be O Be O O Be O O O Be Nb O Be O O O O Be O Nb O O O", "tags": "101110010000011110111100011001100101111000100010100000101101001000011010121221211211122112111121122211222212222121212122112212211112111222211212111111111111111111111111111111111", "positions_angstrom": [[4.7, 6.262, 12.924], [4.267, 9.809, 8.865], [2.802, 1.196, 11.857], [9.78, 8.237, 17.182], [1.184, 1.032, 11.935], [1.011, 0.326, 6.817], [6.202, 9.382, 6.944], [7.62, 0.284, 12.046], [4.406, 6.244, 7.286], [1.91, 1.123, 5.716], [3.037, 5.492, 7.677], [6.726, 3.792, 5.256], [10.164, 8.204, 6.705], [1.164, 6.476, 9.984], [8.661, 9.237, 14.765], [3.263, 10.288, 12.578], [8.466, 3.402, 11.697], [7.624, 4.59, 7.675], [2.339, 9.112, 10.425], [6.903, 0.234, 13.487], [3.482, 2.414, 12.597], [3.034, 1.123, 10.234], [8.337, 10.475, 7.935], [10.288, 6.881, 9.246], [7.386, 8.302, 8.983], [1.906, 4.022, 9.453], [6.805, 6.949, 11.339], [5.408, 3.419, 7.538], [9.9, 5.67, 8.24], [3.177, 8.873, 11.798], [5.665, 7.446, 12.378], [10.489, 1.35, 7.523], [3.357, 1.663, 6.242], [1.5, 5.037, 10.664], [8.288, 2.269, 6.603], [0.172, 4.579, 11.446], [2.635, 5.2, 11.805], [2.881, 4.186, 20.859], [7.778, 7.955, 10.511], [9.252, 4.658, 5.752], [2.946, 2.609, 7.524], [0.332, 9.541, 6.091], [4.72, 8.449, 11.517], [2.288, 4.052, 7.852], [7.985, 3.82, 6.284], [8.599, 2.178, 9.239], [7.681, 2.696, 10.486], [4.647, 9.438, 7.323], [2.814, 10.261, 9.382], [0.233, 6.815, 6.07], [1.908, 10.267, 8.041], [6.268, 4.406, 8.528], [8.918, 1.454, 7.841], [4.84, 5.424, 5.92], [9.682, 4.019, 12.588], [10.433, 8.205, 8.319], [2.483, 7.689, 12.633], [6.557, 3.751, 9.954], [7.622, 9.087, 7.598], [9.203, 7.199, 10.409], [4.16, 0.255, 6.47], [5.475, 5.844, 8.495], [10.478, 1.164, 12.956], [4.175, 7.852, 7.076], [10.364, 5.351, 6.708], [8.543, 8.26, 6.545], [1.026, 4.237, 6.851], [3.078, 6.212, 12.983], [2.554, 5.935, 14.512], [4.233, 2.712, 5.326], [6.927, 1.39, 11.094], [5.255, 3.833, 5.942], [0.382, 7.77, 21.014], [6.742, 0.736, 24.683], [6.985, 2.503, 20.589], [6.745, 4.235, 24.693], [1.49, 0.734, 24.684], [7.004, 1.768, 15.797], [2.786, 9.476, 24.315], [2.097, 2.029, 15.437], [7.19, 6.013, 20.7], [9.512, 2.483, 22.924], [5.63, 2.369, 19.149], [0.262, 2.504, 19.17], [5.072, 7.725, 17.449], [9.183, 7.735, 24.736], [6.79, 5.982, 22.732], [4.31, 4.048, 19.292], [5.685, 4.384, 20.849], [6.786, 9.485, 22.726], [1.903, 5.985, 20.616], [0.568, 9.476, 19.017], [0.468, 5.925, 19.171], [5.679, 7.49, 20.837], [6.791, 2.492, 22.73], [3.077, 2.481, 19.041], [9.696, 4.307, 19.46], [1.538, 5.98, 22.732], [2.788, 2.479, 24.317], [6.742, 7.736, 24.685], [7.096, 9.547, 20.599], [8.405, 5.986, 19.046], [8.038, 9.482, 24.31], [4.258, 9.478, 22.924], [0.124, 0.733, 23.21], [8.039, 2.481, 24.314], [4.088, 0.742, 17.291], [8.039, 5.982, 24.317], [2.787, 5.977, 24.319], [0.124, 7.732, 23.211], [3.932, 7.729, 24.742], [4.347, 0.748, 19.336], [3.936, 4.228, 24.744], [10.498, 5.577, 16.102], [5.373, 7.73, 23.214], [2.923, 7.779, 20.872], [4.261, 5.98, 22.931], [9.736, 0.623, 19.242], [1.49, 7.729, 24.687], [0.127, 4.233, 23.214], [5.111, 4.421, 17.439], [1.784, 9.472, 20.667], [9.183, 0.73, 24.735], [9.51, 9.484, 22.918], [3.548, 5.96, 19.215], [3.931, 0.724, 24.737], [1.541, 2.489, 22.73], [5.7, 0.795, 21.126], [0.391, 4.228, 21.099], [0.384, 0.664, 21.029], [4.328, 7.861, 19.297], [5.378, 4.232, 23.218], [1.991, 7.56, 17.316], [1.743, 2.466, 20.604], [9.98, 3.023, 15.818], [4.263, 2.482, 22.93], [1.537, 9.48, 22.728], [9.186, 4.23, 24.737], [5.372, 0.73, 23.212], [8.215, 7.742, 20.894], [9.642, 7.706, 19.279], [1.494, 4.232, 24.692], [8.24, 4.172, 20.867], [9.511, 5.982, 22.928], [8.208, 0.895, 20.587], [1.314, 6.779, 15.77], [3.118, 0.535, 15.791], [8.506, 9.442, 19.142], [8.447, 2.352, 16.711], [10.074, 9.479, 15.839], [7.698, 9.331, 11.355], [1.542, 10.09, 16.608], [9.255, 4.923, 13.81], [7.909, 4.302, 16.128], [0.582, 2.18, 15.047], [0.142, 0.65, 14.494], [9.43, 4.628, 15.332], [10.484, 2.761, 13.332], [3.043, 9.439, 18.917], [6.131, 0.733, 14.889], [4.618, 1.147, 14.66], [9.174, 0.669, 12.217], [6.314, 9.729, 15.666], [7.188, 9.357, 14.267], [5.243, 8.212, 15.673], [8.296, 2.801, 18.597], [4.354, 2.476, 13.832], [6.26, 8.169, 13.715], [0.644, 8.204, 14.815], [5.807, 6.311, 15.419], [5.134, 3.666, 14.483], [1.824, 9.11, 17.82], [5.604, 9.582, 19.291], [5.995, 4.552, 15.82], [2.929, 0.702, 20.823], [3.653, 9.005, 15.267], [9.388, 0.676, 17.132]]}, "structure_after_r2SCAN": {"cell_angstrom": [10.5, 10.5, 30.0], "elements": "O O Si O O Si O Si Si O O O Si O O O O O O O O O O Si O O O O O Si Si O Si Si O O O O Si O O O O Si Si O Si Si Si O O Si Si O Si O O O Si O O O Si O Si O O Si O O O Si O O Hf O O O Hf O Hf O O O O O O Hf O O Hf O O O O O Hf O Hf O Hf O Hf O Hf Hf O Hf Hf Hf O Hf O O Hf O O Hf O Hf O Hf O O O O O O O O Hf Hf O Hf O O O O Hf O Hf O O O O Nb Nb O Nb Nb O O O O Be O Be O O Be O O O Be Nb O Be O O O O Be O Nb O O O", "tags": "101110010000011110111100011001100101111000100010100000101101001000011010121221211211122112111121122211222212222121212122112212211112111222211212111111111111111111111111111111111", "positions_angstrom": [[4.655, 6.071, 12.8], [4.267, 9.809, 8.865], [2.733, 1.033, 11.85], [9.681, 8.003, 17.033], [1.125, 0.77, 11.897], [1.011, 0.326, 6.817], [6.202, 9.382, 6.944], [7.529, 0.178, 11.965], [4.406, 6.244, 7.286], [1.91, 1.123, 5.716], [3.037, 5.492, 7.677], [6.726, 3.792, 5.256], [10.164, 8.204, 6.705], [1.135, 6.425, 10.013], [8.584, 9.024, 14.613], [3.244, 10.12, 12.533], [8.353, 3.267, 11.736], [7.624, 4.59, 7.675], [2.317, 9.011, 10.357], [6.829, 0.102, 13.412], [3.346, 2.264, 12.618], [2.988, 1.05, 10.242], [8.337, 10.475, 7.935], [10.288, 6.881, 9.246], [7.386, 8.302, 8.983], [1.865, 3.973, 9.429], [6.77, 6.788, 11.228], [5.408, 3.419, 7.538], [9.9, 5.67, 8.24], [3.143, 8.719, 11.721], [5.613, 7.264, 12.255], [10.489, 1.35, 7.523], [3.357, 1.663, 6.242], [1.406, 4.948, 10.636], [8.288, 2.269, 6.603], [0.049, 4.45, 11.344], [2.509, 5.024, 11.811], [2.818, 3.941, 20.708], [7.744, 7.858, 10.48], [9.252, 4.658, 5.752], [2.946, 2.609, 7.524], [0.332, 9.541, 6.091], [4.668, 8.271, 11.407], [2.288, 4.052, 7.852], [7.985, 3.82, 6.284], [8.599, 2.178, 9.239], [7.616, 2.618, 10.462], [4.647, 9.438, 7.323], [2.8, 10.205, 9.368], [0.233, 6.815, 6.07], [1.908, 10.267, 8.041], [6.268, 4.406, 8.528], [8.918, 1.454, 7.841], [4.84, 5.424, 5.92], [9.635, 3.865, 12.534], [10.433, 8.205, 8.319], [2.457, 7.537, 12.566], [6.529, 3.713, 9.944], [7.622, 9.087, 7.598], [9.198, 7.171, 10.408], [4.16, 0.255, 6.47], [5.475, 5.844, 8.495], [10.396, 0.991, 12.862], [4.175, 7.852, 7.076], [10.364, 5.351, 6.708], [8.543, 8.26, 6.545], [1.026, 4.237, 6.851], [3.034, 6.056, 12.921], [2.552, 5.772, 14.462], [4.233, 2.712, 5.326], [6.851, 1.279, 10.993], [5.255, 3.833, 5.942], [0.313, 7.545, 20.845], [6.68, 0.497, 24.511], [6.926, 2.268, 20.418], [6.683, 3.997, 24.521], [1.429, 0.495, 24.512], [6.916, 1.559, 15.721], [2.725, 9.238, 24.142], [2.045, 1.786, 15.305], [7.123, 5.776, 20.528], [9.45, 2.245, 22.752], [5.557, 2.134, 18.993], [0.195, 2.265, 19.003], [5.031, 7.462, 17.306], [9.122, 7.497, 24.564], [6.728, 5.744, 22.559], [4.246, 3.812, 19.135], [5.621, 4.137, 20.695], [6.725, 9.247, 22.554], [1.85, 5.748, 20.447], [0.495, 9.255, 18.851], [0.403, 5.681, 19.021], [5.617, 7.264, 20.666], [6.729, 2.254, 22.557], [3.004, 2.25, 18.874], [9.633, 4.069, 19.296], [1.477, 5.741, 22.559], [2.727, 2.241, 24.145], [6.681, 7.498, 24.512], [7.018, 9.299, 20.428], [8.336, 5.745, 18.874], [7.976, 9.244, 24.138], [4.197, 9.24, 22.752], [0.063, 0.495, 23.038], [7.978, 2.243, 24.142], [4.013, 0.475, 17.152], [7.977, 5.744, 24.144], [2.726, 5.739, 24.147], [0.062, 7.494, 23.038], [3.87, 7.491, 24.569], [4.274, 0.515, 19.184], [3.875, 3.989, 24.571], [10.512, 5.315, 16.072], [5.311, 7.491, 23.041], [2.854, 7.548, 20.715], [4.2, 5.742, 22.758], [9.65, 0.384, 19.09], [1.429, 7.491, 24.514], [0.066, 3.994, 23.042], [5.091, 4.229, 17.316], [1.712, 9.236, 20.499], [9.122, 0.492, 24.563], [9.448, 9.245, 22.746], [3.478, 5.719, 19.069], [3.87, 0.486, 24.565], [1.48, 2.251, 22.558], [5.636, 0.554, 20.958], [0.328, 3.987, 20.93], [0.313, 0.428, 20.865], [4.246, 7.631, 19.122], [5.316, 3.994, 23.046], [1.93, 7.349, 17.238], [1.678, 2.229, 20.429], [9.948, 2.792, 15.735], [4.202, 2.244, 22.758], [1.475, 9.242, 22.555], [9.125, 3.992, 24.565], [5.311, 0.492, 23.039], [8.154, 7.49, 20.73], [9.57, 7.46, 19.106], [1.432, 3.994, 24.52], [8.178, 3.943, 20.704], [9.45, 5.744, 22.755], [8.135, 0.649, 20.445], [1.272, 6.564, 15.693], [3.049, 0.278, 15.65], [8.434, 9.202, 18.997], [8.386, 2.118, 16.592], [9.996, 9.244, 15.688], [7.6, 9.189, 11.374], [1.46, 9.849, 16.46], [9.279, 4.759, 13.786], [7.89, 4.07, 16.047], [0.534, 1.956, 14.959], [0.025, 0.461, 14.399], [9.438, 4.4, 15.285], [10.462, 2.586, 13.22], [2.969, 9.221, 18.77], [6.06, 0.537, 14.801], [4.558, 0.94, 14.572], [9.085, 0.566, 12.101], [6.258, 9.52, 15.552], [7.114, 9.183, 14.129], [5.204, 7.994, 15.538], [8.221, 2.525, 18.48], [4.27, 2.286, 13.804], [6.191, 7.997, 13.592], [0.574, 7.954, 14.696], [5.83, 6.107, 15.266], [5.103, 3.46, 14.401], [1.745, 8.899, 17.682], [5.529, 9.345, 19.128], [5.985, 4.357, 15.706], [2.859, 0.473, 20.675], [3.596, 8.755, 15.148], [9.316, 0.428, 16.991]]}, "run_times": ["melt and quench of 2 cells with the learned potential PET-MAD, 64 runs (177 atoms): 2,100 to 5,420 s each on 4 vCPUs (AMD EPYC, Intel Xeon).", "r²SCAN relaxation, 127 runs (177 atoms): 115 to 738 s each on 16 vCPUs (AMD EPYC, Intel Xeon).", "HSE06 single point, 4 runs (177 atoms): 435 to 541 s each on 16 vCPUs (AMD EPYC)."]}